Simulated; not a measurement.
{"formula": "PbCl2", "space_group": "Pnma", "property": "relaxed structure and ground state", "method": {"name": "optB86b-vdW", "program": "VASP 6.6.1", "in_general": "The crystal is relaxed with density functional theory in VASP, a plane-wave PAW code, using optB86b-vdW, a nonlocal van der Waals functional, with spin. DFT starts from a learned potential's guess (PET-MAD or PET-OMat) where that lies near the starting structure, and from the starting structure too where the guess goes far. A few collinear magnetic orders are tried wherever a moment survives, and the relaxation keeps the starting symmetry unless such an order lowers it. All this is at 0 K, for perfectly ordered crystals, without zero-point energy, spin–orbit coupling or a Hubbard U. VASP gives the energies, forces and stresses, and our own optimiser moves the atoms and the cell, with the stress corrected for the finite cutoff.", "caveats": ["Spin–orbit coupling, which is left out, may narrow this gap. In our tests on 186 insulators with lead, pooled over methods from PBE and r²SCAN to hybrids and G₀W₀, it took 0.3 eV off the gap in the median, and up to 1.4."]}, "structure": {"cell": {"a": 7.576, "b": 4.53, "c": 9.095}, "sites": [["Pb", "4c", 0.2376, 0.25, 0.0968], ["Cl", "4c", 0.0199, 0.25, 0.8377], ["Cl", "4c", 0.1422, 0.25, 0.4234]], "relaxed_in": "optB86b-vdW", "starting_structure": "a measured one from the Crystallography Open Database", "before_relaxation": {"space_group": "Pnma", "cell": {"a": 7.608, "b": 4.525, "c": 9.03}, "sites": [["Pb", "4c", 0.2383, 0.25, 0.0956], ["Cl", "4c", 0.0232, 0.25, 0.837], ["Cl", "4c", 0.139, 0.25, 0.4258]]}}, "values": {"volume_Å3_per_atom": 26.01, "density_g_per_cm3": 5.92, "formation_energy_eV_per_atom": -1.366, "band_gap_eV": 3.77, "least_direct_gap_eV": 3.87, "magnetic_order": "none"}, "measured": ["Measured at an unlisted temperature: a = 7.608 Å, b = 4.525 Å and c = 9.030 Å (Wyckoff, Crystal Structures, volume 1, 1963; COD 9009195). The relaxed volume is 0.4% larger. In the measured cell, the relaxed fractional coordinates put every atom within 0.04 Å of its measured place."], "notes_on_the_results": {"notes": ["Relaxed PbCl₂: space group Pnma, 12 atoms in the primitive cell, 26.01 Å³ per atom, 5.92 g/cm³", "Neighbours: Pb has 7 Cl at 2.88 to 3.07 Å [2 more Cl at 3.65 Å]. Cl1 has 3 Pb (1 at 2.88 and 2 at 3.05 Å). Cl2 has 4 Pb (2 at 2.91, 1 at 3.06 and 1 at 3.07 Å).", "Formation energy: −1.366 eV per atom, from fcc Pb (space group Fm-3m) and Cl₂ molecules.", "Magnetism: no moments survive from a start with parallel spins.", "Band gap (optB86b-vdW): 3.77 eV, indirect, from a point near k = (0, 0.49, 0.25) to a point near k = (0.38, 0.27, 0.02). The least direct gap is 3.87 eV, at a point near k = (0.33, 0.31, 0). Spin–orbit coupling, which is left out, may narrow this gap. In our tests on 186 insulators with lead, pooled over methods from PBE and r²SCAN to hybrids and G₀W₀, it took 0.3 eV off the gap in the median, and up to 1.4. Here k is in the reciprocal axes of the conventional cell."]}, "run_times": {"this_calculation": ["VASP, optB86b-vdW single point (12 atoms, 16 k-points, spin-polarised, light settings): 58 s on 16 vCPUs (AMD EPYC).", "The learned potential PET-OMat, finite-difference Hessian to precondition DFT's relaxation, 2 runs (12 atoms): 8 to 12 s each on 4 vCPUs (AMD EPYC).", "VASP, optB86b-vdW relaxation, 2 runs (12 atoms): 3.4 min (60 k-points, 3 steps) and 3.4 min (16 k-points, 5 steps) on 16 vCPUs (Intel Xeon).", "VASP, optB86b-vdW single point with band energies (12 atoms, 45 k-points, bands at 244 k-points): 4.5 min on 16 vCPUs (AMD EPYC).", "Together these used 3.3 vCPU-hours."]}}